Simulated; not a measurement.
{"formula": "TiPt3Zn2", "space_group": "P4/mmm", "property": "altermagnetism and spin splitting", "method": {"name": "r²SCAN", "program": "dft", "known_error": "Its classing of a given order agreed with a second analysis for all 137 antiferromagnets in our tests, so it is as sure as the calculated order and structure."}, "notes": ["The values leave out spin–orbit coupling.", "The remaining notes are on the crystal's structure and ground state.", "r²SCAN can give a metal moments that are too large, or that the real one lacks, and can choose the wrong order."], "caution": "The crystal's structure or ground state is in some doubt; see the notes after the results.", "structure": {"cell": {"a": 2.861, "c": 10.678}, "sites": [["Ti", "1a", 0, 0, 0], ["Pt", "1d", 0.5, 0.5, 0.5], ["Pt", "2h", 0.5, 0.5, 0.1733], ["Zn", "2g", 0, 0, 0.3398]], "relaxed_in": "r²SCAN", "starting_structure": "a calculated one from the Alexandria database"}, "values": {"is_altermagnet": false, "largest_spin_moment_within_a_sphere_μB": 0.62}, "ground_state": {"method": "r²SCAN", "program": "dft", "energy_above_hull_meV_per_atom": 38, "magnetic_order": "antiferromagnetic", "kind_of_order_is_decided_in_this_method": false}, "notes_on_the_results": {"notes": ["In the calculated order, spins are parallel out to 10.32 Å, and opposed in all of the Ti–Ti pairs at 10.68 Å and in all at 11.05 Å. The real crystal's pattern can be another.", "It isn't an altermagnet, since a translation takes one spin's atoms to the other's, which makes the two spins' bands the same at every k-point. None of the orders that were searched is one.", "The remaining notes are on the crystal's structure and ground state.", "The magnetic order is undecided, since the lowest states are too close to rank with confidence."]}}